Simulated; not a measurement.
{"molecule": "Mo(NMe2)4", "what": "The cross section and rate for the ionisation of tetrakis(dimethylamido)molybdenum by electrons, with its polarisability, in the gas", "formula": "C8H24MoN4", "ligands": {"NMe2": "dimethylamido"}, "about": "Each species is calculated as one molecule in vacuum, in its lowest form found. Molecules are chosen to fill series, and some have never been made.", "series": ["The ions of M(NMe2)4, in the gas", "The ions of MoX4, in the gas", "The ions of MoCl₄₋ₙ(NMe2)ₙ, in the gas", "The ions of Mo(NMe2)ₙ, in the gas"], "method": {"structure": "The lowest form found of the neutral, a singlet, from starts that the learned potential OrbMol-v2 proposed. It was relaxed in ωB97X-D3(BJ), in PySCF.", "cross_section": "The binary-encounter-Bethe (BEB) model of Kim and Rudd (Phys. Rev. A 50, 3954), a formula with no fitted constant, on the binding and kinetic energies of Hartree–Fock orbitals from PySCF 2.15.1. Those are in def2-TZVP. The level with the largest share (99%) of the orbital that ωB97X-D3(BJ)'s ion lacks is moved to ωB97M-V's vertical ionisation energy, as is any that lies above that, and the others keep Hartree–Fock's energies, which are often too deep. The rates depend strongly on those levels, so they're rougher than the peak. It's the total over all the ions that a collision gives, but leaves out excitation followed by autoionisation. Orbitals of like energies are listed together. Atoms beyond Ne have that basis uncontracted, and SBKJC core potentials, after Huo and Kim (Chem. Phys. Lett. 319, 576). Ionisation from those cores is left out.", "on_G₀W₀'s_levels": "The same sum, on ωB97X-D3(BJ)'s orbitals in that basis, with their binding energies from PySCF's G₀W₀ (density-fitted, by analytic continuation), and with no level moved. Each estimates a band of the photoelectron spectrum, without spin–orbit coupling, though beyond about 20 eV a real band often breaks up into satellites. Levels that DFT puts deeper than 40 eV only keep DFT's energies, and are marked so. A level's make-up is Löwdin's, in the free atoms' orbitals.", "dipole_and_polarisability": "ωB97M-V without its VV10 term, in PySCF, with all electrons in x2c-TZVPPall and diffuse functions. The polarisability is the electronic part alone, from the dipole in small static fields."}, "checks_against_measurements": ["On 1 measured peak cross section of a transition metal's compound, BEB on Hartree–Fock's levels is off by 0.30 Å² (2.0%), but that is too few to judge. BEB on G₀W₀'s levels is off by 9.7%.", "The rates, and the cross sections away from the peak, aren't checked.", "On 23 measured first photoelectron bands of transition metals' compounds (mostly closed shells), G₀W₀ is off by a mean of 0.25 eV (2.6%) and at most 0.7 eV, which passes the limit of 5% that was set beforehand. Their deeper levels aren't checked.", "On 16 measured polarisabilities (of hydrides, halides, three metallocenes and OsO4), ωB97M-V is off by a mean of 0.31 Å³ (3.6%), which passes the limit of 6% that was set beforehand, as do its trends. It had no case like this one, so this counts as unchecked."], "doubts": ["Some of these results are doubtful; see the notes after them."], "vertical_ionisation_energy_eV": {"ωB97M-V": 5.42, "PBE0-D3(BJ)": 5.11, "r²SCAN-D4": 4.87, "B2GP-PLYP-D3(BJ)": 5.0}, "Hartree–Fock_orbitals_[binding_eV,kinetic_eV,electrons]": [[8.2, 58.5, 2, "moved to the ionisation energy"], [8.8, 42.3, 4], [9.2, 40.3, 2], [10.7, 37.7, 2], [12.3, 40.5, 2], [12.6, 43.5, 4], [12.9, 41.1, 2], [13.6, 33.5, 8], [14.4, 27.4, 8], [16.0, 33.9, 6], [16.4, 27.9, 6], [16.7, 31.3, 6], [16.8, 26.4, 4], [17.3, 27.0, 2], [22.2, 40.1, 8], [25.6, 36.8, 8], [31.7, 47.4, 8], [50.6, 49.7, 6], [81.9, 32.9, 2], [305.8, 436.0, 16], [422.5, 601.9, 8]], "BEB_cross_section_Å²": {"8 eV": 0.904, "10 eV": 1.96, "12 eV": 3.45, "15 eV": 6.54, "20 eV": 14.1, "30 eV": 25.6, "50 eV": 35.3, "70 eV": 37.4, "100 eV": 36.5, "200 eV": 29.1, "500 eV": 17.1, "1000 eV": 10.4}, "its_peak": {"eV": 75, "Å²": 37.5}, "BEB_rate_coefficient_for_Maxwellian_electrons_m³_per_s": {"kT = 2 eV": {"value": 2.7e-15, "with_the_methods'_highest_and_lowest_ionisation_energies": [2.7e-15, 3.7e-15]}, "kT = 3 eV": {"value": 1.3e-14, "with_the_methods'_highest_and_lowest_ionisation_energies": [1.3e-14, 1.5e-14]}, "kT = 5 eV": {"value": 5.9e-14, "with_the_methods'_highest_and_lowest_ionisation_energies": [5.9e-14, 6.5e-14]}, "kT = 10 eV": {"value": 2.7e-13, "with_the_methods'_highest_and_lowest_ionisation_energies": [2.7e-13, 2.8e-13]}}, "on_G₀W₀'s_levels": {"G₀W₀_levels_[binding_eV,kinetic_eV,electrons,make-up]": [[5.4, 56.1, 2, "89% Mo 4d"], [7.7, 43.8, 4, "73% N 2p"], [8.0, 41.6, 2, "72% N 2p, 20% H 1s"], [9.5, 39.2, 2, "44% N 2p, 30% Mo 4d"], [11.1, 44.3, 6, "40% N 2p, 23% C 2p"], [11.5, 42.8, 2, "37% N 2p, 21% Mo 4d"], [12.7, 33.9, 8, "53% C 2p, 34% H 1s"], [13.5, 28.0, 8, "59% C 2p, 38% H 1s"], [14.6, 34.5, 6, "49% C 2p, 27% N 2p"], [14.9, 34.2, 2, "44% C 2p, 27% N 2p"], [15.0, 28.9, 6, "50% C 2p, 25% H 1s"], [15.2, 26.6, 4, "50% C 2p, 24% H 1s"], [15.2, 30.5, 4, "47% C 2p, 23% H 1s"], [15.7, 26.9, 2, "47% C 2p, 23% H 1s"], [19.5, 41.2, 8, "31% H 1s, 22% C 2s"], [22.4, 37.9, 8, "48% C 2s, 31% H 1s"], [26.7, 48.0, 8, "42% N 2s, 27% C 2s"], [44.4, 49.6, 6, "96% Mo 4p", "DFT's"], [71.4, 33.1, 2, "95% Mo 4s", "DFT's"], [279.8, 435.5, 16, "99% C 1s", "DFT's"], [391.5, 601.4, 8, "100% N 1s", "DFT's"]], "BEB_cross_section_Å²": {"8 eV": 1.06, "10 eV": 2.93, "12 eV": 5.06, "15 eV": 9.49, "20 eV": 19.0, "30 eV": 32.1, "50 eV": 42.2, "70 eV": 44.0, "100 eV": 42.4, "200 eV": 33.3, "500 eV": 19.4, "1000 eV": 11.7}, "its_peak": {"eV": 70, "Å²": 44.0}, "BEB_rate_coefficient_for_Maxwellian_electrons_m³_per_s": {"kT = 2 eV": 3.7e-15, "kT = 3 eV": 1.8e-14, "kT = 5 eV": 8.1e-14, "kT = 10 eV": 3.5e-13}, "agreement": "Its first level, at 5.41 eV, is within 1% of ωB97M-V's vertical ionisation energy. Its peak is 17% above that on Hartree–Fock's levels, and its rate at kT = 3 eV is 40% above theirs."}, "in_ωB97M-V": {"dipole_moment_D": 0.0, "mean_polarisability_Å³": 28.5}, "atoms_in_ωB97X-D3(BJ)_Å": "Mo 0.000 0.000 0.000; C -0.674 2.100 1.998; N 0.201 1.689 0.914; C 1.429 2.463 0.867; H -1.005 3.149 1.871; H -0.175 2.029 2.985; H -1.572 1.463 2.020; H 2.077 2.092 0.058; H 1.995 2.404 1.818; H 1.221 3.533 0.672; C 0.153 -1.963 2.232; N 0.822 -1.365 1.090; C 2.255 -1.600 1.100; H -0.922 -1.728 2.205; H 0.563 -1.597 3.194; H 0.259 -3.066 2.227; H 2.485 -2.681 1.028; H 2.725 -1.097 0.241; H 2.733 -1.222 2.026; C 0.776 1.241 -2.591; N 0.847 0.071 -1.733; C 1.255 -1.122 -2.454; H 0.084 1.091 -3.444; H 0.426 2.111 -2.014; H 1.769 1.491 -3.012; H 0.579 -1.348 -3.302; H 1.258 -1.989 -1.776; H 2.277 -1.011 -2.868; C -2.838 0.622 -0.646; N -1.870 -0.395 -0.272; C -2.359 -1.741 -0.510; H -2.412 1.625 -0.486; H -3.759 0.543 -0.036; H -3.138 0.539 -1.710; H -1.581 -2.476 -0.251; H -2.644 -1.900 -1.569; H -3.252 -1.960 0.108", "notes_on_the_results": {"doubts": ["ωB97M-V lies 0.31 eV outside the other functionals' range for the vertical ionisation energy, so the main value is unsure. In smaller compounds of transition metals where it did so, CCSD(T) usually lay towards the others."]}, "run_times": ["ωB97X-D3(BJ) relaxations of a neutral species, with its vibrations, and its single points in four functionals and with spin–orbit coupling, and its ions at that structure, its Hartree–Fock orbitals and its dipole in small fields, in PySCF (37 atoms): 5,910 s on 16 vCPUs (AMD EPYC).", "ωB97X-D3(BJ) single points of a neutral and its cation, with the neutral's Hartree–Fock orbitals and G0W0 levels, in PySCF (37 atoms): 1,196 s on 32 vCPUs (Intel Xeon)."]}